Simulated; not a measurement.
{"formula": "La2Ir2Sn", "space_group": "C2/c", "property": "electric field gradients and quadrupole couplings", "method": {"name": "r²SCAN", "program": "dft", "known_error": "These runs use's own PAW data, which differ from the ground state's."}, "notes": ["The gradients are for atoms at rest. Vzz is the tensor's principal value of largest size. A coupling is the size of eQVzz/h, for the isotope's tabulated quadrupole moment Q (Stone, IAEA, INDC(NDS)-0833, 2021).", "Spin–orbit coupling is left out, which can move the gradients at and beside Ir and Sn. In our tests it moved some heavy elements' by next to nothing, and Bi's in Bi₂Se₃ by over half."], "caution": "Some of these results are doubtful; see the notes after them.", "values": {"sites": {"La": {"Vzz_1e21_V_per_m2": -11.3, "asymmetry": 0.98, "isotope": "139La", "quadrupole_coupling_size_MHz": 56.3, "highest_NQR_line_MHz": 10.8}, "Ir": {"Vzz_1e21_V_per_m2": 29.2, "asymmetry": 0.71, "Vzz_axis": "at 89° to its shortest bond (to Ir)", "isotope": "191Ir", "quadrupole_coupling_size_MHz": 576, "highest_NQR_line_MHz": 311}, "Sn": {"Vzz_1e21_V_per_m2": 5.4, "asymmetry": 0.33}}}, "structure": {"cell": {"a": 10.239, "b": 5.781, "c": 8.26, "beta": 103.8}, "sites": [["La", "8f", 0.1462, 0.1606, 0.1476], ["Ir", "8f", 0.1409, 0.3649, 0.495], ["Sn", "4e", 0, 0.6516, 0.25]], "relaxed_in": "r²SCAN", "starting_structure": "a calculated one from the Open Quantum Materials Database"}, "ground_state": {"method": "r²SCAN", "program": "dft", "energy_above_hull_meV_per_atom": 0, "magnetic_order": "none"}, "notes_on_the_results": {"notes": ["By Löwdin's projections in the DFT code, Ir's d orbitals hold 8.10 electrons, and dxy + dx²−y² − (dxz + dyz)/2 − dz² is −0.19, with z along the axis of Vzz. These counts move charge from anions to cations, so they compare only between sites with like neighbours, and to about 0.03 electron. A positive imbalance makes Vzz more positive, but uneven p orbitals, which aren't counted, often outweigh it.", "The gradient at Ir is less sure than the known error says.", "At La and Sn, a coarser mesh of k-points may change the gradient by up to a quarter, or by 0.04 × 10²¹ V/m² where it is small.", "Where the asymmetry is near 1, Vzz's sign and axis say little."]}, "run_times": {"this_property": ["r²SCAN single point with electric field gradients (10 atoms, 1,600 k-points): 53 s on 16 vCPUs (Intel Xeon).", "r²SCAN single point with electric field gradients on a coarser k-mesh as a check (10 atoms, 810 k-points): 3.6 min on 4 vCPUs (Intel Xeon).", "r²SCAN single point (10 atoms, 405 k-points): 24 s on 16 vCPUs (AMD EPYC).", "Together these used 35 vCPU-minutes."]}}